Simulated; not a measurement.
{"formula": "Ca2LaMg2", "space_group": "Cmcm", "property": "magnetic moments under pressure", "method": {"name": "r²SCAN, from cells of slightly less and more volume with the shape and atoms relaxed, at 0 K", "program": "dft", "known_error": "In our tests of r²SCAN on three strongly magnetic metals, the net moment's fall with pressure was within 12% of the measured one in two of them, but three times too small in YFe₂, and in 29 crystals whose d ln m/d ln V was 1 or more, another meta-GGA found no magnetic order in half, and typically differed by a factor of two in the rest."}, "notes": ["The remaining notes are on the crystal's structure and ground state.", "r²SCAN can give a metal moments that are too large, or that the real one lacks, and can choose the wrong order."], "caution": "Some of these results are doubtful; see the notes after them.", "structure": {"cell": {"a": 3.914, "b": 29.838, "c": 5.766}, "sites": [["Ca", "4c", 0, 0.0446, 0.25], ["Ca", "4c", 0, 0.2315, 0.25], ["La", "4c", 0, 0.8535, 0.25], ["Mg", "4c", 0, 0.4478, 0.25], ["Mg", "4c", 0, 0.6363, 0.25]], "relaxed_in": "r²SCAN", "starting_structure": "a calculated one from the Alexandria database"}, "values": {"log_moment_slope_with_log_volume": -0.24, "hydrostatic_bulk_modulus_GPa": 25.7}, "ground_state": {"method": "r²SCAN", "program": "dft", "energy_above_hull_meV_per_atom": 54, "magnetic_order": "ferromagnetic", "kind_of_order_is_decided_in_this_method": false}, "notes_on_the_results": {"notes": ["With 2% less and more volume (steps of 0.02 in ln V), and the shape and atoms relaxed, in the same magnetic order, the pressure changes by +0.53 and −0.50 GPa, which is a bulk modulus of 25.7 GPa. Each 1% of volume changes a by 0.43%, b by 0.28% and c by 0.28%.", "The integral of the spin density's size, which is 0.19 μB per atom, changes by +0.51% when squeezed and by −0.47% when stretched, so d ln m/d ln V is −0.24. The net moment changes by −0.014 and +0.014 μB per formula unit.", "Its elastic constants didn't settle whether the structure is mechanically stable, and these results are for it with its symmetry kept.", "The remaining notes are on the crystal's structure and ground state.", "The magnetic order is undecided, since a rougher run with opposed spins, which are slight within the atomic spheres, ended near or below parallel spins and wasn't followed up."]}, "run_times": {"this_property": ["r²SCAN relaxation in a fixed cell, 8 runs (10 atoms, 405 k-points, spin-polarised): from 28 s (1 step) to 1.7 min (4 steps) on 16 vCPUs, summing to 8.5 min."]}}